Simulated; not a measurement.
{"formula": "Sr2InGe", "space_group": "Amm2", "property": "optical response and colour of a metal", "method": {"name": "r²SCAN", "program": "dft", "known_error": "In our tests on 21 metals, its reflectance near 633 nm missed the measured one by 4 percentage points in the median, but by 19 to 28 in copper, TiN and AuAl₂, and in an earlier test by 38 in VN."}, "notes": ["The spectrum is that of independent particles, without local fields or spin–orbit coupling. The free electrons' damping isn't calculated, but taken as 0.1 eV. The transitions between bands are smeared by 0.1 eV, and their lifetimes, which would smooth peaks and dips, are left out.", "A reflectance is a flat surface's at normal incidence, and the colour is that of its mirror reflection in daylight. They and ε are means over polarisations. The film is free-standing and has that mean ε, and the sunlight is AM1.5G. The sphere is far smaller than the wavelength, and a value for a range is a mean over photon energy.", "The lowest plasmon is taken as the first energy at which ε₁ rises through zero with an ε₂ under 2, or under 5 if that zero is sharp. The strongest peak of energy loss can lie far higher. Over 8 eV ε₁ often grazes zero, so the plasmon can be many eV wide, and another zero could have counted. Its energy hasn't been tested against measurement."], "values": {"unscreened_plasma_energy_of_free_electrons_eV": 2.21, "least_unscreened_plasma_energy_over_polarisations_eV": 0.8, "polarisation_of_plasmon_and_onset": "along b", "lowest_plasmon_eV": 11.12, "interband_onset_eV": 0.45, "reflectance_percent": {"450 nm": 46, "550 nm": 43, "633 nm": 46, "650 nm": 46}, "permittivity_at_633_nm": {"ε1": 6.5, "ε2": 18}, "interband_ε2": {"0.5 eV": 1.4, "0.75 eV": 6.2, "1 eV": 7.8, "1.25 eV": 12, "1.5 eV": 14, "2 eV": 18, "3 eV": 12, "5 eV": 5.2}, "colour_CIELAB": {"L*": 72, "a*": 1, "b*": -2, "C*": 2}, "sunlight_absorbed_by_an_opaque_piece_percent": 56, "daylight_through_a_10_nm_film_percent": 29, "width_of_hyperbolic_range_eV": 0.42, "absorption_of_a_small_sphere_in_water_um2_per_um3": {"400 to 700 nm": 15, "700 to 1350 nm": 5.7}, "mean_interband_ε2_from_800_to_2500_nm": 8.6}, "structure": {"cell": {"a": 4.475, "b": 4.819, "c": 12.047}, "sites": [["Sr", "2a", 0, 0, 0], ["Sr", "2b", 0.5, 0, 0.28], ["In", "2a", 0, 0, 0.7042], ["Ge", "2b", 0.5, 0, 0.5635]], "relaxed_in": "r²SCAN", "starting_structure": "a guess, made by putting other elements into a known structure and scaling its cell"}, "ground_state": {"method": "r²SCAN", "program": "dft", "energy_above_hull_meV_per_atom": 3, "magnetic_order": "none"}, "notes_on_the_results": {"notes": ["The free electrons' plasma energy is 2.21 eV (1.3 along a, 3.5 along b and 0.8 along c). The plasmon is given for light polarised along b, where the crystal conducts best. That polarisation's ε₁ first rises through zero at 1.13 eV, but with an ε₂ of 5.7 that is too damped to count as a plasmon. The lowest zero that is sharp, or has little loss, is the plasmon at 11.12 eV.", "Up to 8 eV, the mean ε₂ of the transitions between bands has a local peak of 19 at 1.9 eV. For light polarised along b, the ε₂ of the transitions between bands first reaches 1 at 0.45 eV. A clear window, in which it stays under 1 just above the plasmon, is looked for only where the plasmon lies under 5 eV.", "At 633 nm, by axis, ε is 3.1 + 29i along a, 2.6 + 7.2i along b and 14 + 19i along c. Depending on the polarisation, it reflects 58% along a, 31% along b and 48% along c, a contrast of 26 points by the unrounded values.", "The absorption of a small sphere of it in water has no strong, clear peak between 0.5 and 5 eV, but rises to 80 μm² per μm³ by 5 eV. The sphere's plasmon needs ε₁ near −3.5 and a small ε₂.", "From 0.3 eV, the lowest energy that is looked at, to 0.72 eV the crystal is hyperbolic: ε₁ is negative for one polarisation and positive for another, and in both larger in size than ε₂. The loss matters least at 0.44 eV, where ε is 17 + 2.3i along a, −47 + 15i along b and 15 + 2.5i along c. Its upper end is set by the negative ε₁, and just beyond it ε is −8.3 + 8.3i along b."]}, "run_times": {"this_property": ["r²SCAN single point with independent-particle optics (4 atoms, 480 k-points, 240-point k-mesh for the optics, 70 bands, k·p interpolation between the k-points): 62 s on 4 vCPUs (AMD EPYC)."]}}